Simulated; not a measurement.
{"formula": "Cd4TeSe3", "space_group": "R3m", "property": "point defect", "of": {"defect": "interstitial Te"}, "method": {"name": "r²SCAN+rVV10 supercell at one k-point, searched from several starting structures in PBEsol, corrected for its size, and set against HSE06's band edges", "program": "VASP 6.6.1, with our DFT code for the band edges and the permittivity, and pydefect 0.10.1 for the correction", "known_error": "This sort of defect wasn't checked systematically, but donors' levels deeper than 0.1 eV were 0.4 eV from measured ones on average, and anion vacancies' 0.6 eV; formation energies were 0.5 eV off for Schottky and Frenkel pairs, nearly all in halides, and a like calculation of neutral oxygen vacancies was 0.8 eV off."}, "notes": ["The remaining notes are on the crystal's structure and ground state.", "The ground state's two gaps alone don't show whether spin–orbit coupling has inverted the bands.", "With spin–orbit coupling a gap in r²SCAN+rVV10 is usually too narrow, unless the bands are inverted, so it needn't be nearer the real one than the gap without."], "caution": "Some of these results are doubtful; see the notes after them.", "values": {"host_band_gap_eV": 0.92, "stable_charges": [0], "transition_levels": [], "formation_energy_with_fermi_level_at_valence_band_top_eV": {"+2": 1.93, "+1": 2.24, "0": 1.93}, "formation_energy_with_fermi_level_in_mid_gap_eV": 1.93, "growth_for_these_energies": {"favours_the_defect": "most", "chemical_potentials_from_elements_at_0_K_eV": {"Te": 0.0}, "in_equilibrium_with": ["the phases into which the crystal would decompose, in its place", "elemental Te"]}, "opposite_growth": {"chemical_potentials_from_elements_at_0_K_eV": {"Te": -1.03}, "in_equilibrium_with": ["the phases into which the crystal would decompose, in its place", "elemental Cd", "solid CdSe from the Materials Project"], "adds_to_formation_energy_eV": 1.03}}, "structure": {"cell": {"a": 4.388, "c": 42.991}, "sites": [["Cd", "3a", 0, 0, 0], ["Cd", "3a", 0, 0, 0.2419], ["Cd", "3a", 0, 0, 0.4943], ["Cd", "3a", 0, 0, 0.747], ["Te", "3a", 0, 0, 0.3074], ["Se", "3a", 0, 0, 0.0612], ["Se", "3a", 0, 0, 0.5559], ["Se", "3a", 0, 0, 0.8085]], "relaxed_in": "r²SCAN+rVV10", "starting_structure": "a calculated one from the Alexandria database"}, "ground_state": {"method": "r²SCAN+rVV10", "program": "our DFT code", "energy_above_hull_meV_per_atom": 14, "magnetic_order": "none"}, "notes_on_the_results": {"notes": ["Charges from +2 to −2 were calculated, in a supercell of 56 atoms whose images lie 11.6 Å apart. There, at one mean-value k-point, away from Γ, VASP relaxed 22 defect structures with PBEsol, and then, with r²SCAN+rVV10, the best at each charge that the defect held. A relaxation stops, often at its first step in the second functional, once it is predicted to gain under 4 meV more in the first or 8 meV in the second, and that gain is counted. One that runs out of steps may have up to 50 meV left. The size correction (after Kumagai and Oba) uses a static permittivity of 9.8 to 10.0 by axis, from our DFT code's perturbation theory with r²SCAN. That functional gives this crystal a direct gap of only 0.53 eV, so the permittivity is a rough one, from a coarse k-mesh that avoids the points of high symmetry.", "Aligned by the mean electrostatic potential, HSE06's valence-band top lies 0.22 eV below r²SCAN+rVV10's, and its conduction-band bottom 0.24 eV above r²SCAN+rVV10's, whose gap is 0.46 eV with the supercell's settings. These values leave out spin–orbit coupling, which narrows the ground state's gap by 0.26 eV. Unless it is said below, a deep level stays put while those edges move, so its depth changes by that edge's shift.", "The defect is neutral at every Fermi level, with no level in the gap. No positive state was found to be stable in the gap (though +2 misses by under 0.01 eV).", "At a charge of 0, it has 1 Se at 2.57 Å and 3 Cd at 2.78 to 3.05 Å, and one Se atom has moved 1.4 Å away from it.", "At a charge of +2 it or the atoms near it can rearrange, but the best such structure that was found misses being stable by 0.00 eV where it comes nearest: it has 3 Te at 2.74 to 3.09 Å and 3 Cd at 2.90 to 3.33 Å, and one Te atom has moved 0.8 Å away from it.", "These energies put the crystal 14 meV per atom above its competing phases of other formulas, which is within the functional's error, so it is taken as level with them, which narrows the chemical potentials' range or fixes them.", "With the Fermi level at the valence-band top, the formation energy is 6.38 eV at a charge of −2. By these runs that charge is never stable, and in a larger cell the defect may not keep it.", "At a charge of +1, where it isn't stable, the last carriers may be the band's own, which only so small a cell holds near the defect. Only its likeliest places were calculated, so a lower one may have been missed. Only the nearest neighbours are listed, so longer bonds may be left out.", "The remaining notes are on the crystal's structure and ground state.", "Another structure of this formula, one from the Materials Project in space group Pmm2, lies 6 meV per atom below the crystal.", "In r²SCAN+rVV10, a gap as narrow as this crystal's is often half the real one, or less."]}, "run_times": {"this_property": ["Our DFT code, r²SCAN single point, 2 runs (8 atoms): 10 s (49 k-points) and 12 s (196 k-points) on 4 vCPUs (AMD EPYC).", "Our DFT code, r²SCAN single point with band energies, 3 runs (8 atoms): from 11 s (100 k-points, bands at 4 k-points) to 22 s (98 k-points, bands at 59 k-points) on 4 vCPUs (AMD EPYC), summing to 45 s.", "Our DFT code, HSE06 single point (8 atoms, 100 k-points): 40 min on 16 vCPUs (AMD EPYC).", "Our DFT code, r²SCAN DFPT permittivity and Born charges with their ground state (8 atoms, 49 k-points): 7.3 min on 4 vCPUs (AMD EPYC).", "Our DFT code, r²SCAN DFPT Γ-point phonons with their ground state (8 atoms, 49 k-points): 9.7 min on 16 vCPUs (AMD EPYC).", "pydefect, finite-size charge corrections, 17 runs: 2 to 3 s each on 4 vCPUs, summing to 38 s.", "Its runs, timed or not, include those on the perfect crystal, and any on an element, but not those behind its hull of competing phases."]}}